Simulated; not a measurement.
{"series": "A molecule breaks one of a surface atom's bonds (the etchant: HF; the proton's relay: none; the surface: α-cristobalite SiO₂(101) with 4.9 single silanols per nm²; the site: 1; the bond: to *O (a back bond); the atom's bonds to the solid: 3)", "what_changes": "the atom's end groups", "about": "These values are gathered from the members' own records, and the series may have further members that aren't given here. A pair of members is compared in the methods that have both. The methods disagree on it if two put it in opposite orders, each by more than any stated margin, and it's otherwise too close to tell if one is within that margin. Signs are counted likewise. A percentage is null where the mean size is within the margin. Agreement between methods doesn't show that they're right.", "quantities": [{"quantity": "the barrier from the lowest earlier minimum on the surface to the saddle, in eV", "methods_and_checks": ["Plane-wave PAW DFT on slabs in the DFT code, with no zero-point terms. A learned potential proposed the structures, r²SCAN+rVV10 converged them, and any other method is a single point on those. Where 17 saddles from the same search were set against experiments, mostly for small molecules on silicon and metals, r²SCAN+rVV10's energy from the gas was off by 0.38 eV on average (70% of their mean size), and too low in 16. Against seven measured activation energies of eliminations from silanes, halodisilanes and germanes in the gas, r²SCAN+rVV10 with zero-point terms was off by 0.18 eV on average (8%), and missed our mark on the changes between like reactions (0.28 eV off, or about 100% of their mean size). On those molecules ωB97M-V (7%) and CCSD(T) (5%) met our marks. The highest step of one atom's removal didn't predict the measured activation energies of eight whole etches of Si and SiO₂, and missed our mark. Three of those, all by halogens or their atoms, had a stage for which no path to a stable product was found, and the other five were off by 0.8 eV on average (about 80%). RPBE has no dispersion term, so can put a state that dispersion binds, as it does a large adsorbed molecule, far too high. The methods' agreement is therefore also counted without it. A value “on a cluster” is a hybrid's on the slab, corrected to the named method on a cluster that is cut from it, and so isn't independent of that hybrid's."], "members": [{"member": "(OH)", "note": "Its own record lists a doubt.", "r²SCAN+rVV10": 1.37, "CCSD(T) on a cluster": 1.51, "HSE06-D3(BJ)": 1.43, "rev-vdW-DF2": 1.33, "RPBE": 1.36, "ωB97M-V": 1.41}, {"member": "F", "r²SCAN+rVV10": 1.52, "CCSD(T) on a cluster": 1.71, "HSE06-D3(BJ)": 1.61, "rev-vdW-DF2": 1.5, "RPBE": 1.59, "ωB97M-V": 1.6}], "agreement": {"margin": 0.03, "all methods but CCSD(T) on a cluster and RPBE": {"on_each_member's_sign": {"agree": 2, "disagree": 0}, "on_each_pair's_order": {"agree": 1, "disagree": 0}}, "all methods": {"on_each_member's_sign": {"agree": 2, "disagree": 0}, "on_each_pair's_order": {"agree": 1, "disagree": 0}}, "HSE06-D3(BJ) against r²SCAN+rVV10": {"on_each_member's_sign": {"agree": 2, "disagree": 0}, "on_each_pair's_order": {"agree": 1, "disagree": 0}, "mean_difference": 0.075, "mean_absolute_difference_as_percent_of_the_mean_size": 5.2, "mean_absolute_difference_in_changes_between_members_as_percent_of_their_mean_size": 20.0}, "rev-vdW-DF2 against r²SCAN+rVV10": {"on_each_member's_sign": {"agree": 2, "disagree": 0}, "on_each_pair's_order": {"agree": 1, "disagree": 0}, "mean_difference": -0.03, "mean_absolute_difference_as_percent_of_the_mean_size": 2.1, "mean_absolute_difference_in_changes_between_members_as_percent_of_their_mean_size": 13.3}, "ωB97M-V against r²SCAN+rVV10": {"on_each_member's_sign": {"agree": 2, "disagree": 0}, "on_each_pair's_order": {"agree": 1, "disagree": 0}, "mean_difference": 0.06, "mean_absolute_difference_as_percent_of_the_mean_size": 4.2, "mean_absolute_difference_in_changes_between_members_as_percent_of_their_mean_size": 26.7}, "CCSD(T) on a cluster against r²SCAN+rVV10": {"on_each_member's_sign": {"agree": 2, "disagree": 0}, "on_each_pair's_order": {"agree": 1, "disagree": 0}, "mean_difference": 0.165, "mean_absolute_difference_as_percent_of_the_mean_size": 11.4, "mean_absolute_difference_in_changes_between_members_as_percent_of_their_mean_size": 33.3}, "RPBE against r²SCAN+rVV10": {"on_each_member's_sign": {"agree": 2, "disagree": 0}, "on_each_pair's_order": {"agree": 1, "disagree": 0}, "mean_difference": 0.03, "mean_absolute_difference_as_percent_of_the_mean_size": 2.8, "mean_absolute_difference_in_changes_between_members_as_percent_of_their_mean_size": 53.3}}}, {"quantity": "the largest rise on the whole way from the reactants to the products, any desorption included, in eV", "methods_and_checks": ["Plane-wave PAW DFT on slabs in the DFT code, with no zero-point terms. A learned potential proposed the structures, r²SCAN+rVV10 converged them, and any other method is a single point on those. Where 17 saddles from the same search were set against experiments, mostly for small molecules on silicon and metals, r²SCAN+rVV10's energy from the gas was off by 0.38 eV on average (70% of their mean size), and too low in 16. Against seven measured activation energies of eliminations from silanes, halodisilanes and germanes in the gas, r²SCAN+rVV10 with zero-point terms was off by 0.18 eV on average (8%), and missed our mark on the changes between like reactions (0.28 eV off, or about 100% of their mean size). On those molecules ωB97M-V (7%) and CCSD(T) (5%) met our marks. The highest step of one atom's removal didn't predict the measured activation energies of eight whole etches of Si and SiO₂, and missed our mark. Three of those, all by halogens or their atoms, had a stage for which no path to a stable product was found, and the other five were off by 0.8 eV on average (about 80%). RPBE has no dispersion term, so can put a state that dispersion binds, as it does a large adsorbed molecule, far too high. The methods' agreement is therefore also counted without it. A value “on a cluster” is a hybrid's on the slab, corrected to the named method on a cluster that is cut from it, and so isn't independent of that hybrid's."], "members": [{"member": "(OH)", "note": "Its own record lists a doubt.", "r²SCAN+rVV10": 1.37, "CCSD(T) on a cluster": 1.51, "HSE06-D3(BJ)": 1.43, "rev-vdW-DF2": 1.33, "RPBE": 1.36, "ωB97M-V": 1.41}, {"member": "F", "r²SCAN+rVV10": 1.52, "CCSD(T) on a cluster": 1.71, "HSE06-D3(BJ)": 1.61, "rev-vdW-DF2": 1.5, "RPBE": 1.59, "ωB97M-V": 1.6}], "agreement": {"margin": 0.03, "all methods but CCSD(T) on a cluster and RPBE": {"on_each_member's_sign": {"agree": 2, "disagree": 0}, "on_each_pair's_order": {"agree": 1, "disagree": 0}}, "all methods": {"on_each_member's_sign": {"agree": 2, "disagree": 0}, "on_each_pair's_order": {"agree": 1, "disagree": 0}}, "HSE06-D3(BJ) against r²SCAN+rVV10": {"on_each_member's_sign": {"agree": 2, "disagree": 0}, "on_each_pair's_order": {"agree": 1, "disagree": 0}, "mean_difference": 0.075, "mean_absolute_difference_as_percent_of_the_mean_size": 5.2, "mean_absolute_difference_in_changes_between_members_as_percent_of_their_mean_size": 20.0}, "rev-vdW-DF2 against r²SCAN+rVV10": {"on_each_member's_sign": {"agree": 2, "disagree": 0}, "on_each_pair's_order": {"agree": 1, "disagree": 0}, "mean_difference": -0.03, "mean_absolute_difference_as_percent_of_the_mean_size": 2.1, "mean_absolute_difference_in_changes_between_members_as_percent_of_their_mean_size": 13.3}, "ωB97M-V against r²SCAN+rVV10": {"on_each_member's_sign": {"agree": 2, "disagree": 0}, "on_each_pair's_order": {"agree": 1, "disagree": 0}, "mean_difference": 0.06, "mean_absolute_difference_as_percent_of_the_mean_size": 4.2, "mean_absolute_difference_in_changes_between_members_as_percent_of_their_mean_size": 26.7}, "CCSD(T) on a cluster against r²SCAN+rVV10": {"on_each_member's_sign": {"agree": 2, "disagree": 0}, "on_each_pair's_order": {"agree": 1, "disagree": 0}, "mean_difference": 0.165, "mean_absolute_difference_as_percent_of_the_mean_size": 11.4, "mean_absolute_difference_in_changes_between_members_as_percent_of_their_mean_size": 33.3}, "RPBE against r²SCAN+rVV10": {"on_each_member's_sign": {"agree": 2, "disagree": 0}, "on_each_pair's_order": {"agree": 1, "disagree": 0}, "mean_difference": 0.03, "mean_absolute_difference_as_percent_of_the_mean_size": 2.8, "mean_absolute_difference_in_changes_between_members_as_percent_of_their_mean_size": 53.3}}}, {"quantity": "the saddle's energy from the gas, in eV", "methods_and_checks": ["Plane-wave PAW DFT on slabs in the DFT code, with no zero-point terms. A learned potential proposed the structures, r²SCAN+rVV10 converged them, and any other method is a single point on those. Where 17 saddles from the same search were set against experiments, mostly for small molecules on silicon and metals, r²SCAN+rVV10's energy from the gas was off by 0.38 eV on average (70% of their mean size), and too low in 16. Against seven measured activation energies of eliminations from silanes, halodisilanes and germanes in the gas, r²SCAN+rVV10 with zero-point terms was off by 0.18 eV on average (8%), and missed our mark on the changes between like reactions (0.28 eV off, or about 100% of their mean size). On those molecules ωB97M-V (7%) and CCSD(T) (5%) met our marks. The highest step of one atom's removal didn't predict the measured activation energies of eight whole etches of Si and SiO₂, and missed our mark. Three of those, all by halogens or their atoms, had a stage for which no path to a stable product was found, and the other five were off by 0.8 eV on average (about 80%). RPBE has no dispersion term, so can put a state that dispersion binds, as it does a large adsorbed molecule, far too high. The methods' agreement is therefore also counted without it. A value “on a cluster” is a hybrid's on the slab, corrected to the named method on a cluster that is cut from it, and so isn't independent of that hybrid's."], "members": [{"member": "(OH)", "note": "Its own record lists a doubt.", "r²SCAN+rVV10": 0.65, "CCSD(T) on a cluster": 0.89, "HSE06-D3(BJ)": 0.76, "rev-vdW-DF2": 0.68, "RPBE": 0.96, "ωB97M-V": 0.78}, {"member": "F", "r²SCAN+rVV10": 0.85, "CCSD(T) on a cluster": 1.11, "HSE06-D3(BJ)": 0.99, "rev-vdW-DF2": 0.88, "RPBE": 1.23, "ωB97M-V": 0.99}], "agreement": {"margin": 0.03, "all methods but CCSD(T) on a cluster and RPBE": {"on_each_member's_sign": {"agree": 2, "disagree": 0}, "on_each_pair's_order": {"agree": 1, "disagree": 0}}, "all methods": {"on_each_member's_sign": {"agree": 2, "disagree": 0}, "on_each_pair's_order": {"agree": 1, "disagree": 0}}, "HSE06-D3(BJ) against r²SCAN+rVV10": {"on_each_member's_sign": {"agree": 2, "disagree": 0}, "on_each_pair's_order": {"agree": 1, "disagree": 0}, "mean_difference": 0.125, "mean_absolute_difference_as_percent_of_the_mean_size": 16.7, "mean_absolute_difference_in_changes_between_members_as_percent_of_their_mean_size": 15.0}, "rev-vdW-DF2 against r²SCAN+rVV10": {"on_each_member's_sign": {"agree": 2, "disagree": 0}, "on_each_pair's_order": {"agree": 1, "disagree": 0}, "mean_difference": 0.03, "mean_absolute_difference_as_percent_of_the_mean_size": 4.0, "mean_absolute_difference_in_changes_between_members_as_percent_of_their_mean_size": 0.0}, "ωB97M-V against r²SCAN+rVV10": {"on_each_member's_sign": {"agree": 2, "disagree": 0}, "on_each_pair's_order": {"agree": 1, "disagree": 0}, "mean_difference": 0.135, "mean_absolute_difference_as_percent_of_the_mean_size": 18.0, "mean_absolute_difference_in_changes_between_members_as_percent_of_their_mean_size": 5.0}, "CCSD(T) on a cluster against r²SCAN+rVV10": {"on_each_member's_sign": {"agree": 2, "disagree": 0}, "on_each_pair's_order": {"agree": 1, "disagree": 0}, "mean_difference": 0.25, "mean_absolute_difference_as_percent_of_the_mean_size": 33.3, "mean_absolute_difference_in_changes_between_members_as_percent_of_their_mean_size": 10.0}, "RPBE against r²SCAN+rVV10": {"on_each_member's_sign": {"agree": 2, "disagree": 0}, "on_each_pair's_order": {"agree": 1, "disagree": 0}, "mean_difference": 0.345, "mean_absolute_difference_as_percent_of_the_mean_size": 46.0, "mean_absolute_difference_in_changes_between_members_as_percent_of_their_mean_size": 35.0}}}, {"quantity": "the adsorption energy, in eV", "methods_and_checks": ["Plane-wave PAW DFT on slabs in the DFT code, with no zero-point terms. A learned potential proposed the structures, r²SCAN+rVV10 converged them, and any other method is a single point on those. Where 17 saddles from the same search were set against experiments, mostly for small molecules on silicon and metals, r²SCAN+rVV10's energy from the gas was off by 0.38 eV on average (70% of their mean size), and too low in 16. Against seven measured activation energies of eliminations from silanes, halodisilanes and germanes in the gas, r²SCAN+rVV10 with zero-point terms was off by 0.18 eV on average (8%), and missed our mark on the changes between like reactions (0.28 eV off, or about 100% of their mean size). On those molecules ωB97M-V (7%) and CCSD(T) (5%) met our marks. The highest step of one atom's removal didn't predict the measured activation energies of eight whole etches of Si and SiO₂, and missed our mark. Three of those, all by halogens or their atoms, had a stage for which no path to a stable product was found, and the other five were off by 0.8 eV on average (about 80%). RPBE has no dispersion term, so can put a state that dispersion binds, as it does a large adsorbed molecule, far too high. The methods' agreement is therefore also counted without it. A value “on a cluster” is a hybrid's on the slab, corrected to the named method on a cluster that is cut from it, and so isn't independent of that hybrid's."], "members": [{"member": "(OH)", "note": "Its own record lists a doubt.", "r²SCAN+rVV10": -0.72, "CCSD(T) on a cluster": -0.62, "HSE06-D3(BJ)": -0.67, "rev-vdW-DF2": -0.65, "RPBE": -0.4, "ωB97M-V": -0.63}, {"member": "F", "r²SCAN+rVV10": -0.67, "CCSD(T) on a cluster": -0.6, "HSE06-D3(BJ)": -0.62, "rev-vdW-DF2": -0.62, "RPBE": -0.36, "ωB97M-V": -0.61}], "agreement": {"margin": 0.03, "all methods but CCSD(T) on a cluster and RPBE": {"on_each_member's_sign": {"agree": 2, "disagree": 0}, "on_each_pair's_order": {"agree": 0, "disagree": 0, "too_close_to_tell": 1}}, "all methods": {"on_each_member's_sign": {"agree": 2, "disagree": 0}, "on_each_pair's_order": {"agree": 0, "disagree": 0, "too_close_to_tell": 1}}, "HSE06-D3(BJ) against r²SCAN+rVV10": {"on_each_member's_sign": {"agree": 2, "disagree": 0}, "on_each_pair's_order": {"agree": 1, "disagree": 0}, "mean_difference": 0.05, "mean_absolute_difference_as_percent_of_the_mean_size": 7.2, "mean_absolute_difference_in_changes_between_members_as_percent_of_their_mean_size": 0.0}, "rev-vdW-DF2 against r²SCAN+rVV10": {"on_each_member's_sign": {"agree": 2, "disagree": 0}, "on_each_pair's_order": {"agree": 0, "disagree": 0, "too_close_to_tell": 1}, "mean_difference": 0.06, "mean_absolute_difference_as_percent_of_the_mean_size": 8.6, "mean_absolute_difference_in_changes_between_members_as_percent_of_their_mean_size": 40.0}, "ωB97M-V against r²SCAN+rVV10": {"on_each_member's_sign": {"agree": 2, "disagree": 0}, "on_each_pair's_order": {"agree": 0, "disagree": 0, "too_close_to_tell": 1}, "mean_difference": 0.075, "mean_absolute_difference_as_percent_of_the_mean_size": 10.8, "mean_absolute_difference_in_changes_between_members_as_percent_of_their_mean_size": 60.0}, "CCSD(T) on a cluster against r²SCAN+rVV10": {"on_each_member's_sign": {"agree": 2, "disagree": 0}, "on_each_pair's_order": {"agree": 0, "disagree": 0, "too_close_to_tell": 1}, "mean_difference": 0.085, "mean_absolute_difference_as_percent_of_the_mean_size": 12.2, "mean_absolute_difference_in_changes_between_members_as_percent_of_their_mean_size": 60.0}, "RPBE against r²SCAN+rVV10": {"on_each_member's_sign": {"agree": 2, "disagree": 0}, "on_each_pair's_order": {"agree": 1, "disagree": 0}, "mean_difference": 0.315, "mean_absolute_difference_as_percent_of_the_mean_size": 45.3, "mean_absolute_difference_in_changes_between_members_as_percent_of_their_mean_size": 20.0}}}, {"quantity": "the reaction energy, in eV", "methods_and_checks": ["Plane-wave PAW DFT on slabs in the DFT code, with no zero-point terms. A learned potential proposed the structures, r²SCAN+rVV10 converged them, and any other method is a single point on those. Where 17 saddles from the same search were set against experiments, mostly for small molecules on silicon and metals, r²SCAN+rVV10's energy from the gas was off by 0.38 eV on average (70% of their mean size), and too low in 16. Against seven measured activation energies of eliminations from silanes, halodisilanes and germanes in the gas, r²SCAN+rVV10 with zero-point terms was off by 0.18 eV on average (8%), and missed our mark on the changes between like reactions (0.28 eV off, or about 100% of their mean size). On those molecules ωB97M-V (7%) and CCSD(T) (5%) met our marks. The highest step of one atom's removal didn't predict the measured activation energies of eight whole etches of Si and SiO₂, and missed our mark. Three of those, all by halogens or their atoms, had a stage for which no path to a stable product was found, and the other five were off by 0.8 eV on average (about 80%). RPBE has no dispersion term, so can put a state that dispersion binds, as it does a large adsorbed molecule, far too high. The methods' agreement is therefore also counted without it. A value “on a cluster” is a hybrid's on the slab, corrected to the named method on a cluster that is cut from it, and so isn't independent of that hybrid's."], "members": [{"member": "(OH)", "note": "Its own record lists a doubt. It's to the lowest product found, which is at another bond or site than the path. The path's own is +0.06 eV in r²SCAN+rVV10. ", "r²SCAN+rVV10": -0.53, "CCSD(T) on a cluster": -0.42, "HSE06-D3(BJ)": -0.38, "rev-vdW-DF2": -0.42, "RPBE": -0.14, "ωB97M-V": -0.46}, {"member": "F", "note": "It's to the lowest product found, which is at another bond or site than the path. The path's own is +0.05 eV in r²SCAN+rVV10.", "r²SCAN+rVV10": -0.47, "CCSD(T) on a cluster": -0.36, "HSE06-D3(BJ)": -0.32, "rev-vdW-DF2": -0.35, "RPBE": -0.06, "ωB97M-V": -0.41}], "agreement": {"margin": 0.03, "all methods but CCSD(T) on a cluster and RPBE": {"on_each_member's_sign": {"agree": 2, "disagree": 0}, "on_each_pair's_order": {"agree": 1, "disagree": 0}}, "all methods": {"on_each_member's_sign": {"agree": 2, "disagree": 0}, "on_each_pair's_order": {"agree": 1, "disagree": 0}}, "HSE06-D3(BJ) against r²SCAN+rVV10": {"on_each_member's_sign": {"agree": 2, "disagree": 0}, "on_each_pair's_order": {"agree": 1, "disagree": 0}, "mean_difference": 0.15, "mean_absolute_difference_as_percent_of_the_mean_size": 30.0, "mean_absolute_difference_in_changes_between_members_as_percent_of_their_mean_size": 0.0}, "rev-vdW-DF2 against r²SCAN+rVV10": {"on_each_member's_sign": {"agree": 2, "disagree": 0}, "on_each_pair's_order": {"agree": 1, "disagree": 0}, "mean_difference": 0.115, "mean_absolute_difference_as_percent_of_the_mean_size": 23.0, "mean_absolute_difference_in_changes_between_members_as_percent_of_their_mean_size": 16.7}, "ωB97M-V against r²SCAN+rVV10": {"on_each_member's_sign": {"agree": 2, "disagree": 0}, "on_each_pair's_order": {"agree": 1, "disagree": 0}, "mean_difference": 0.065, "mean_absolute_difference_as_percent_of_the_mean_size": 13.0, "mean_absolute_difference_in_changes_between_members_as_percent_of_their_mean_size": 16.7}, "CCSD(T) on a cluster against r²SCAN+rVV10": {"on_each_member's_sign": {"agree": 2, "disagree": 0}, "on_each_pair's_order": {"agree": 1, "disagree": 0}, "mean_difference": 0.11, "mean_absolute_difference_as_percent_of_the_mean_size": 22.0, "mean_absolute_difference_in_changes_between_members_as_percent_of_their_mean_size": 0.0}, "RPBE against r²SCAN+rVV10": {"on_each_member's_sign": {"agree": 2, "disagree": 0}, "on_each_pair's_order": {"agree": 1, "disagree": 0}, "mean_difference": 0.4, "mean_absolute_difference_as_percent_of_the_mean_size": 80.0, "mean_absolute_difference_in_changes_between_members_as_percent_of_their_mean_size": 33.3}}}]}